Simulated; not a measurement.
{"formula": "Sc3VO7", "space_group": "C222_1", "property": "second-order optical susceptibility", "method": {"name": "r²SCAN perturbation theory to third order, for the electrons at low frequency with the ions held", "program": "The DFT code, with our own scripts for the figures over directions", "known_error": "In our tests on 17 crystals with gaps over 1.5 eV in r²SCAN, a main entry was typically 15% from the one measured with infrared light and at worst 3 times it, in NaNO₂, and small entries were far rougher."}, "notes": ["The response has local fields but no excitons, and keeps r²SCAN's own gap, which is about 1.8 eV on its k-mesh, though a mesh can miss the band edges.", "d is half of χ⁽²⁾, in Voigt's notation with x, y and z along a, b and c. Symmetry, and Kleinman's at low frequency, gives the entries that aren't listed, and all change sign in the inverted crystal.", "A powder's d is Kurtz and Perry's root mean square over orientations, which ignores phase matching. The largest d is a size, without its sign.", "Miller's ratio is the powder's d over the cube of the mean linear susceptibility.", "The remaining notes are on the crystal's structure and ground state.", "The gap in r²SCAN is typically 20 to 30% too narrow, by our tests."], "caution": "Some of these results are doubtful; see the notes after them.", "values": {"powder_d_pm_per_V": 2.06, "largest_d_with_pump_and_harmonic_polarised_alike_pm_per_V": 2.82, "light_polarised_for_that_d": "at θ = 55° from z and φ = 45° from x", "d_pm_per_V": {"d14": 2.44}, "refractive_indices_for_light_polarised": {"along a": 2.371, "along b": 2.436, "along c": 2.42}, "miller_ratio_pm_per_V": 0.019}, "structure": {"cell": {"a": 7.125, "b": 9.779, "c": 6.895}, "sites": [["Sc", "4a", 0.0582, 0, 0], ["Sc", "8c", 0.2294, 0.2712, 0.7621], ["V", "4a", 0.5133, 0, 0], ["O", "4b", 0, 0.1265, 0.25], ["O", "4b", 0, 0.5685, 0.25], ["O", "4b", 0, 0.8539, 0.25], ["O", "8c", 0.1711, 0.3713, 0.0558], ["O", "8c", 0.2049, 0.3735, 0.4761]], "relaxed_in": "r²SCAN", "starting_structure": "a guess, made by putting other elements into a known structure and scaling its cell"}, "ground_state": {"method": "r²SCAN", "program": "dft", "energy_above_hull_meV_per_atom": 70, "magnetic_order": "none"}, "notes_on_the_results": {"notes": ["A vibration at Γ is imaginary, at 145i cm⁻¹, so in r²SCAN the crystal would distort, unless zero-point motion or heat holds it. The values are for the structure as it stands."]}, "run_times": {"this_property": ["r²SCAN DFPT Raman tensors and χ⁽²⁾ with their ground state (22 atoms, 4×4×4 k-mesh, 5×5×5 k-mesh for the density and further k-points of its own for the field's response): 5.8 min on 16 vCPUs (Intel Xeon)."]}}